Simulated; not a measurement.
{"series": "A molecule breaks one of a surface atom's bonds (the etchant: H₂O; the proton's relay: none; the atom's end groups: F₂; the atom's bonds to the solid: 2; the earlier steps: 1 × HF; the kind of bond: one to the solid)", "what_changes": "the surface and its site, and where an atom has unlike bonds the one that breaks", "about": "These values are gathered from the members' own records, and the series may have further members that aren't given here. A pair of members is compared in the methods that have both. The methods disagree on it if two put it in opposite orders, each by more than any stated margin, and it's otherwise too close to tell if one is within that margin. Signs are counted likewise. A percentage is null where the mean size is within the margin. Agreement between methods doesn't show that they're right.", "quantities": [{"quantity": "the barrier from the lowest earlier minimum on the surface to the saddle, in eV", "methods_and_checks": [{"for": ["Si(100)-(2×1), with one H on each dimer atom; site 1; (*Si)₂SiF₂; bond to *Si (a back bond)", "Si(110), with one H on each top Si atom; site 1; (*Si)(*SiH)SiF₂; bond to *SiH (a chain bond)", "Si(111), with one H on each top Si atom; site 1; (*Si)₂SiF₂; bond to *Si (a back bond)", "amorphous SiO₂ with 4.1 OH per nm²; site 1; (*O)₂SiF₂; bond to *O (a back bond)", "amorphous SiO₂ with 4.1 OH per nm²; site 3; (*O)₂SiF₂; bond to *O (a back bond)", "α-cristobalite SiO₂(101) with 4.9 single silanols per nm²; site 1; (*O)₂SiF₂; bond to *O (a back bond)"], "about": "Plane-wave PAW DFT on slabs in the DFT code, with no zero-point terms. A learned potential proposed the structures, r²SCAN+rVV10 converged them, and any other method is a single point on those. Where 17 saddles from the same search were set against experiments, mostly for small molecules on silicon and metals, r²SCAN+rVV10's energy from the gas was off by 0.38 eV on average (70% of their mean size), and too low in 16. Against seven measured activation energies of eliminations from silanes, halodisilanes and germanes in the gas, r²SCAN+rVV10 with zero-point terms was off by 0.18 eV on average (8%), and missed our mark on the changes between like reactions (0.28 eV off, or about 100% of their mean size). On those molecules ωB97M-V (7%) and CCSD(T) (5%) met our marks. The highest step of one atom's removal didn't predict the measured activation energies of eight whole etches of Si and SiO₂, and missed our mark. Three of those, all by halogens or their atoms, had a stage for which no path to a stable product was found, and the other five were off by 0.8 eV on average (about 80%). RPBE has no dispersion term, so can put a state that dispersion binds, as it does a large adsorbed molecule, far too high. The methods' agreement is therefore also counted without it. A value “on a cluster” is a hybrid's on the slab, corrected to the named method on a cluster that is cut from it, and so isn't independent of that hybrid's."}, {"for": ["amorphous Si₃N₄ with 4.3 F and 4.3 NH per nm²; site 1; (*N)₂SiF₂; bond to *N (a back bond)", "β-Si₃N₄(0001) with 6.0 NH₂ and 6.0 NH per nm²; site 1; (*N)₂SiF₂; bond to *N (a back bond)"], "about": "Plane-wave PAW DFT on slabs in the DFT code, with no zero-point terms. A learned potential proposed the structures, r²SCAN+rVV10 converged them, and any other method is a single point on those. Where 17 saddles from the same search were set against experiments, mostly for small molecules on silicon and metals, r²SCAN+rVV10's energy from the gas was off by 0.38 eV on average (70% of their mean size), and too low in 16. Against seven measured activation energies of eliminations from silanes, halodisilanes and germanes in the gas, r²SCAN+rVV10 with zero-point terms was off by 0.18 eV on average (8%), and missed our mark on the changes between like reactions (0.28 eV off, or about 100% of their mean size). On those molecules ωB97M-V (7%) and CCSD(T) (5%) met our marks. The highest step of one atom's removal didn't predict the measured activation energies of eight whole etches of Si and SiO₂, and missed our mark. Three of those, all by halogens or their atoms, had a stage for which no path to a stable product was found, and the other five were off by 0.8 eV on average (about 80%). RPBE has no dispersion term, so can put a state that dispersion binds, as it does a large adsorbed molecule, far too high. The methods' agreement is therefore also counted without it."}], "members": [{"member": "Si(100)-(2×1), with one H on each dimer atom; site 1; (*Si)₂SiF₂; bond to *Si (a back bond)", "note": "Its own record lists a doubt.", "r²SCAN+rVV10": 1.24, "CCSD(T) on a cluster": 1.49, "HSE06-D3(BJ)": 1.22, "rev-vdW-DF2": 1.21, "RPBE": 1.29, "ωB97M-V": 1.4}, {"member": "Si(110), with one H on each top Si atom; site 1; (*Si)(*SiH)SiF₂; bond to *SiH (a chain bond)", "note": "Earlier steps pressed their atoms into a tight place, and the value includes the relief of any strain there.", "r²SCAN+rVV10": 1.22, "CCSD(T) on a cluster": 1.55, "HSE06-D3(BJ)": 1.38, "rev-vdW-DF2": 1.23, "RPBE": 1.49, "ωB97M-V": 1.49}, {"member": "Si(111), with one H on each top Si atom; site 1; (*Si)₂SiF₂; bond to *Si (a back bond)", "r²SCAN+rVV10": 1.14, "CCSD(T) on a cluster": 1.44, "HSE06-D3(BJ)": 1.27, "rev-vdW-DF2": 1.17, "RPBE": 1.44, "ωB97M-V": 1.35}, {"member": "amorphous SiO₂ with 4.1 OH per nm²; site 1; (*O)₂SiF₂; bond to *O (a back bond)", "note": "Its own record lists a doubt.", "r²SCAN+rVV10": 1.23, "CCSD(T) on a cluster": 1.43, "HSE06-D3(BJ)": 1.32, "rev-vdW-DF2": 1.21, "RPBE": 1.44, "ωB97M-V": 1.33}, {"member": "amorphous SiO₂ with 4.1 OH per nm²; site 3; (*O)₂SiF₂; bond to *O (a back bond)", "note": "Its own record lists a doubt.", "r²SCAN+rVV10": 1.59, "CCSD(T) on a cluster": 1.76, "HSE06-D3(BJ)": 1.66, "rev-vdW-DF2": 1.55, "RPBE": 1.71, "ωB97M-V": 1.65}, {"member": "amorphous Si₃N₄ with 4.3 F and 4.3 NH per nm²; site 1; (*N)₂SiF₂; bond to *N (a back bond)", "note": "Its own record lists a doubt.", "r²SCAN+rVV10": 1.45, "HSE06-D3(BJ)": 1.51, "rev-vdW-DF2": 1.41, "RPBE": 1.53, "ωB97M-V": 1.61}, {"member": "α-cristobalite SiO₂(101) with 4.9 single silanols per nm²; site 1; (*O)₂SiF₂; bond to *O (a back bond)", "note": "Its own record lists a doubt.", "r²SCAN+rVV10": 1.34, "CCSD(T) on a cluster": 1.54, "HSE06-D3(BJ)": 1.44, "rev-vdW-DF2": 1.32, "RPBE": 1.51, "ωB97M-V": 1.43}, {"member": "β-Si₃N₄(0001) with 6.0 NH₂ and 6.0 NH per nm²; site 1; (*N)₂SiF₂; bond to *N (a back bond)", "note": "Its own record lists a doubt.", "r²SCAN+rVV10": 1.01, "HSE06-D3(BJ)": 1.09, "rev-vdW-DF2": 1.0, "RPBE": 1.35, "ωB97M-V": 1.14}], "agreement": {"margin": 0.03, "all methods but CCSD(T) on a cluster and RPBE": {"on_each_member's_sign": {"agree": 8, "disagree": 0}, "on_each_pair's_order": {"agree": 21, "disagree": 3, "too_close_to_tell": 4}}, "all methods": {"on_each_member's_sign": {"agree": 8, "disagree": 0}, "on_each_pair's_order": {"agree": 19, "disagree": 4, "too_close_to_tell": 5}}, "HSE06-D3(BJ) against r²SCAN+rVV10": {"on_each_member's_sign": {"agree": 8, "disagree": 0}, "on_each_pair's_order": {"agree": 24, "disagree": 1, "too_close_to_tell": 3}, "mean_difference": 0.0837, "mean_absolute_difference_as_percent_of_the_mean_size": 6.9, "mean_absolute_difference_in_changes_between_members_as_percent_of_their_mean_size": 28.6}, "rev-vdW-DF2 against r²SCAN+rVV10": {"on_each_member's_sign": {"agree": 8, "disagree": 0}, "on_each_pair's_order": {"agree": 25, "disagree": 0, "too_close_to_tell": 3}, "mean_difference": -0.015, "mean_absolute_difference_as_percent_of_the_mean_size": 2.0, "mean_absolute_difference_in_changes_between_members_as_percent_of_their_mean_size": 13.4}, "ωB97M-V against r²SCAN+rVV10": {"on_each_member's_sign": {"agree": 8, "disagree": 0}, "on_each_pair's_order": {"agree": 22, "disagree": 1, "too_close_to_tell": 5}, "mean_difference": 0.147, "mean_absolute_difference_as_percent_of_the_mean_size": 11.5, "mean_absolute_difference_in_changes_between_members_as_percent_of_their_mean_size": 38.1}, "RPBE against r²SCAN+rVV10": {"on_each_member's_sign": {"agree": 8, "disagree": 0}, "on_each_pair's_order": {"agree": 20, "disagree": 2, "too_close_to_tell": 6}, "mean_difference": 0.193, "mean_absolute_difference_as_percent_of_the_mean_size": 15.1, "mean_absolute_difference_in_changes_between_members_as_percent_of_their_mean_size": 60.5}, "CCSD(T) on a cluster against r²SCAN+rVV10": {"on_each_member's_sign": {"agree": 6, "disagree": 0}, "on_each_pair's_order": {"agree": 10, "disagree": 0, "too_close_to_tell": 5}, "mean_difference": 0.242, "mean_absolute_difference_as_percent_of_the_mean_size": 18.7, "mean_absolute_difference_in_changes_between_members_as_percent_of_their_mean_size": 43.9}}}, {"quantity": "the largest rise on the whole way from the reactants to the products, any desorption included, in eV", "methods_and_checks": [{"for": ["Si(100)-(2×1), with one H on each dimer atom; site 1; (*Si)₂SiF₂; bond to *Si (a back bond)", "Si(110), with one H on each top Si atom; site 1; (*Si)(*SiH)SiF₂; bond to *SiH (a chain bond)", "Si(111), with one H on each top Si atom; site 1; (*Si)₂SiF₂; bond to *Si (a back bond)", "amorphous SiO₂ with 4.1 OH per nm²; site 1; (*O)₂SiF₂; bond to *O (a back bond)", "amorphous SiO₂ with 4.1 OH per nm²; site 3; (*O)₂SiF₂; bond to *O (a back bond)", "α-cristobalite SiO₂(101) with 4.9 single silanols per nm²; site 1; (*O)₂SiF₂; bond to *O (a back bond)"], "about": "Plane-wave PAW DFT on slabs in the DFT code, with no zero-point terms. A learned potential proposed the structures, r²SCAN+rVV10 converged them, and any other method is a single point on those. Where 17 saddles from the same search were set against experiments, mostly for small molecules on silicon and metals, r²SCAN+rVV10's energy from the gas was off by 0.38 eV on average (70% of their mean size), and too low in 16. Against seven measured activation energies of eliminations from silanes, halodisilanes and germanes in the gas, r²SCAN+rVV10 with zero-point terms was off by 0.18 eV on average (8%), and missed our mark on the changes between like reactions (0.28 eV off, or about 100% of their mean size). On those molecules ωB97M-V (7%) and CCSD(T) (5%) met our marks. The highest step of one atom's removal didn't predict the measured activation energies of eight whole etches of Si and SiO₂, and missed our mark. Three of those, all by halogens or their atoms, had a stage for which no path to a stable product was found, and the other five were off by 0.8 eV on average (about 80%). RPBE has no dispersion term, so can put a state that dispersion binds, as it does a large adsorbed molecule, far too high. The methods' agreement is therefore also counted without it. A value “on a cluster” is a hybrid's on the slab, corrected to the named method on a cluster that is cut from it, and so isn't independent of that hybrid's."}, {"for": ["amorphous Si₃N₄ with 4.3 F and 4.3 NH per nm²; site 1; (*N)₂SiF₂; bond to *N (a back bond)", "β-Si₃N₄(0001) with 6.0 NH₂ and 6.0 NH per nm²; site 1; (*N)₂SiF₂; bond to *N (a back bond)"], "about": "Plane-wave PAW DFT on slabs in the DFT code, with no zero-point terms. A learned potential proposed the structures, r²SCAN+rVV10 converged them, and any other method is a single point on those. Where 17 saddles from the same search were set against experiments, mostly for small molecules on silicon and metals, r²SCAN+rVV10's energy from the gas was off by 0.38 eV on average (70% of their mean size), and too low in 16. Against seven measured activation energies of eliminations from silanes, halodisilanes and germanes in the gas, r²SCAN+rVV10 with zero-point terms was off by 0.18 eV on average (8%), and missed our mark on the changes between like reactions (0.28 eV off, or about 100% of their mean size). On those molecules ωB97M-V (7%) and CCSD(T) (5%) met our marks. The highest step of one atom's removal didn't predict the measured activation energies of eight whole etches of Si and SiO₂, and missed our mark. Three of those, all by halogens or their atoms, had a stage for which no path to a stable product was found, and the other five were off by 0.8 eV on average (about 80%). RPBE has no dispersion term, so can put a state that dispersion binds, as it does a large adsorbed molecule, far too high. The methods' agreement is therefore also counted without it."}], "members": [{"member": "Si(100)-(2×1), with one H on each dimer atom; site 1; (*Si)₂SiF₂; bond to *Si (a back bond)", "note": "Its own record lists a doubt.", "r²SCAN+rVV10": 1.24, "CCSD(T) on a cluster": 1.49, "HSE06-D3(BJ)": 1.22, "rev-vdW-DF2": 1.21, "RPBE": 1.46, "ωB97M-V": 1.4}, {"member": "Si(110), with one H on each top Si atom; site 1; (*Si)(*SiH)SiF₂; bond to *SiH (a chain bond)", "note": "Earlier steps pressed their atoms into a tight place, and the value includes the relief of any strain there.", "r²SCAN+rVV10": 1.22, "CCSD(T) on a cluster": 1.55, "HSE06-D3(BJ)": 1.38, "rev-vdW-DF2": 1.23, "RPBE": 1.49, "ωB97M-V": 1.49}, {"member": "Si(111), with one H on each top Si atom; site 1; (*Si)₂SiF₂; bond to *Si (a back bond)", "r²SCAN+rVV10": 1.14, "CCSD(T) on a cluster": 1.44, "HSE06-D3(BJ)": 1.27, "rev-vdW-DF2": 1.17, "RPBE": 1.47, "ωB97M-V": 1.35}, {"member": "amorphous SiO₂ with 4.1 OH per nm²; site 1; (*O)₂SiF₂; bond to *O (a back bond)", "note": "Its own record lists a doubt.", "r²SCAN+rVV10": 1.23, "CCSD(T) on a cluster": 1.43, "HSE06-D3(BJ)": 1.32, "rev-vdW-DF2": 1.21, "RPBE": 1.44, "ωB97M-V": 1.33}, {"member": "amorphous SiO₂ with 4.1 OH per nm²; site 3; (*O)₂SiF₂; bond to *O (a back bond)", "note": "Its own record lists a doubt.", "r²SCAN+rVV10": 1.59, "CCSD(T) on a cluster": 1.76, "HSE06-D3(BJ)": 1.66, "rev-vdW-DF2": 1.55, "RPBE": 1.71, "ωB97M-V": 1.65}, {"member": "amorphous Si₃N₄ with 4.3 F and 4.3 NH per nm²; site 1; (*N)₂SiF₂; bond to *N (a back bond)", "note": "Its own record lists a doubt.", "r²SCAN+rVV10": 1.45, "HSE06-D3(BJ)": 1.51, "rev-vdW-DF2": 1.41, "RPBE": 1.53, "ωB97M-V": 1.61}, {"member": "α-cristobalite SiO₂(101) with 4.9 single silanols per nm²; site 1; (*O)₂SiF₂; bond to *O (a back bond)", "note": "Its own record lists a doubt.", "r²SCAN+rVV10": 1.34, "CCSD(T) on a cluster": 1.54, "HSE06-D3(BJ)": 1.44, "rev-vdW-DF2": 1.32, "RPBE": 1.51, "ωB97M-V": 1.43}, {"member": "β-Si₃N₄(0001) with 6.0 NH₂ and 6.0 NH per nm²; site 1; (*N)₂SiF₂; bond to *N (a back bond)", "note": "Its own record lists a doubt.", "r²SCAN+rVV10": 1.01, "HSE06-D3(BJ)": 1.09, "rev-vdW-DF2": 1.0, "RPBE": 1.35, "ωB97M-V": 1.14}], "agreement": {"margin": 0.03, "all methods but CCSD(T) on a cluster and RPBE": {"on_each_member's_sign": {"agree": 8, "disagree": 0}, "on_each_pair's_order": {"agree": 21, "disagree": 3, "too_close_to_tell": 4}}, "all methods": {"on_each_member's_sign": {"agree": 8, "disagree": 0}, "on_each_pair's_order": {"agree": 19, "disagree": 3, "too_close_to_tell": 6}}, "HSE06-D3(BJ) against r²SCAN+rVV10": {"on_each_member's_sign": {"agree": 8, "disagree": 0}, "on_each_pair's_order": {"agree": 24, "disagree": 1, "too_close_to_tell": 3}, "mean_difference": 0.0837, "mean_absolute_difference_as_percent_of_the_mean_size": 6.9, "mean_absolute_difference_in_changes_between_members_as_percent_of_their_mean_size": 28.6}, "rev-vdW-DF2 against r²SCAN+rVV10": {"on_each_member's_sign": {"agree": 8, "disagree": 0}, "on_each_pair's_order": {"agree": 25, "disagree": 0, "too_close_to_tell": 3}, "mean_difference": -0.015, "mean_absolute_difference_as_percent_of_the_mean_size": 2.0, "mean_absolute_difference_in_changes_between_members_as_percent_of_their_mean_size": 13.4}, "ωB97M-V against r²SCAN+rVV10": {"on_each_member's_sign": {"agree": 8, "disagree": 0}, "on_each_pair's_order": {"agree": 22, "disagree": 1, "too_close_to_tell": 5}, "mean_difference": 0.147, "mean_absolute_difference_as_percent_of_the_mean_size": 11.5, "mean_absolute_difference_in_changes_between_members_as_percent_of_their_mean_size": 38.1}, "RPBE against r²SCAN+rVV10": {"on_each_member's_sign": {"agree": 8, "disagree": 0}, "on_each_pair's_order": {"agree": 20, "disagree": 0, "too_close_to_tell": 8}, "mean_difference": 0.217, "mean_absolute_difference_as_percent_of_the_mean_size": 17.0, "mean_absolute_difference_in_changes_between_members_as_percent_of_their_mean_size": 53.2}, "CCSD(T) on a cluster against r²SCAN+rVV10": {"on_each_member's_sign": {"agree": 6, "disagree": 0}, "on_each_pair's_order": {"agree": 10, "disagree": 0, "too_close_to_tell": 5}, "mean_difference": 0.242, "mean_absolute_difference_as_percent_of_the_mean_size": 18.7, "mean_absolute_difference_in_changes_between_members_as_percent_of_their_mean_size": 43.9}}}, {"quantity": "the saddle's energy from the gas, in eV", "methods_and_checks": [{"for": ["Si(100)-(2×1), with one H on each dimer atom; site 1; (*Si)₂SiF₂; bond to *Si (a back bond)", "Si(110), with one H on each top Si atom; site 1; (*Si)(*SiH)SiF₂; bond to *SiH (a chain bond)", "Si(111), with one H on each top Si atom; site 1; (*Si)₂SiF₂; bond to *Si (a back bond)", "amorphous SiO₂ with 4.1 OH per nm²; site 1; (*O)₂SiF₂; bond to *O (a back bond)", "amorphous SiO₂ with 4.1 OH per nm²; site 3; (*O)₂SiF₂; bond to *O (a back bond)", "α-cristobalite SiO₂(101) with 4.9 single silanols per nm²; site 1; (*O)₂SiF₂; bond to *O (a back bond)"], "about": "Plane-wave PAW DFT on slabs in the DFT code, with no zero-point terms. A learned potential proposed the structures, r²SCAN+rVV10 converged them, and any other method is a single point on those. Where 17 saddles from the same search were set against experiments, mostly for small molecules on silicon and metals, r²SCAN+rVV10's energy from the gas was off by 0.38 eV on average (70% of their mean size), and too low in 16. Against seven measured activation energies of eliminations from silanes, halodisilanes and germanes in the gas, r²SCAN+rVV10 with zero-point terms was off by 0.18 eV on average (8%), and missed our mark on the changes between like reactions (0.28 eV off, or about 100% of their mean size). On those molecules ωB97M-V (7%) and CCSD(T) (5%) met our marks. The highest step of one atom's removal didn't predict the measured activation energies of eight whole etches of Si and SiO₂, and missed our mark. Three of those, all by halogens or their atoms, had a stage for which no path to a stable product was found, and the other five were off by 0.8 eV on average (about 80%). RPBE has no dispersion term, so can put a state that dispersion binds, as it does a large adsorbed molecule, far too high. The methods' agreement is therefore also counted without it. A value “on a cluster” is a hybrid's on the slab, corrected to the named method on a cluster that is cut from it, and so isn't independent of that hybrid's."}, {"for": ["amorphous Si₃N₄ with 4.3 F and 4.3 NH per nm²; site 1; (*N)₂SiF₂; bond to *N (a back bond)", "β-Si₃N₄(0001) with 6.0 NH₂ and 6.0 NH per nm²; site 1; (*N)₂SiF₂; bond to *N (a back bond)"], "about": "Plane-wave PAW DFT on slabs in the DFT code, with no zero-point terms. A learned potential proposed the structures, r²SCAN+rVV10 converged them, and any other method is a single point on those. Where 17 saddles from the same search were set against experiments, mostly for small molecules on silicon and metals, r²SCAN+rVV10's energy from the gas was off by 0.38 eV on average (70% of their mean size), and too low in 16. Against seven measured activation energies of eliminations from silanes, halodisilanes and germanes in the gas, r²SCAN+rVV10 with zero-point terms was off by 0.18 eV on average (8%), and missed our mark on the changes between like reactions (0.28 eV off, or about 100% of their mean size). On those molecules ωB97M-V (7%) and CCSD(T) (5%) met our marks. The highest step of one atom's removal didn't predict the measured activation energies of eight whole etches of Si and SiO₂, and missed our mark. Three of those, all by halogens or their atoms, had a stage for which no path to a stable product was found, and the other five were off by 0.8 eV on average (about 80%). RPBE has no dispersion term, so can put a state that dispersion binds, as it does a large adsorbed molecule, far too high. The methods' agreement is therefore also counted without it."}], "members": [{"member": "Si(100)-(2×1), with one H on each dimer atom; site 1; (*Si)₂SiF₂; bond to *Si (a back bond)", "note": "Its own record lists a doubt.", "r²SCAN+rVV10": 0.98, "CCSD(T) on a cluster": 1.24, "HSE06-D3(BJ)": 1.02, "rev-vdW-DF2": 1.01, "RPBE": 1.46, "ωB97M-V": 1.13}, {"member": "Si(110), with one H on each top Si atom; site 1; (*Si)(*SiH)SiF₂; bond to *SiH (a chain bond)", "note": "Earlier steps pressed their atoms into a tight place, and the value includes the relief of any strain there.", "r²SCAN+rVV10": 0.98, "CCSD(T) on a cluster": 1.35, "HSE06-D3(BJ)": 1.19, "rev-vdW-DF2": 1.03, "RPBE": 1.51, "ωB97M-V": 1.26}, {"member": "Si(111), with one H on each top Si atom; site 1; (*Si)₂SiF₂; bond to *Si (a back bond)", "r²SCAN+rVV10": 0.91, "CCSD(T) on a cluster": 1.24, "HSE06-D3(BJ)": 1.07, "rev-vdW-DF2": 0.97, "RPBE": 1.47, "ωB97M-V": 1.13}, {"member": "amorphous SiO₂ with 4.1 OH per nm²; site 1; (*O)₂SiF₂; bond to *O (a back bond)", "note": "Its own record lists a doubt.", "r²SCAN+rVV10": 0.51, "CCSD(T) on a cluster": 0.77, "HSE06-D3(BJ)": 0.62, "rev-vdW-DF2": 0.54, "RPBE": 1.11, "ωB97M-V": 0.65}, {"member": "amorphous SiO₂ with 4.1 OH per nm²; site 3; (*O)₂SiF₂; bond to *O (a back bond)", "note": "Its own record lists a doubt.", "r²SCAN+rVV10": 0.79, "CCSD(T) on a cluster": 1.04, "HSE06-D3(BJ)": 0.91, "rev-vdW-DF2": 0.8, "RPBE": 1.3, "ωB97M-V": 0.92}, {"member": "amorphous Si₃N₄ with 4.3 F and 4.3 NH per nm²; site 1; (*N)₂SiF₂; bond to *N (a back bond)", "note": "Its own record lists a doubt.", "r²SCAN+rVV10": 0.92, "HSE06-D3(BJ)": 1.03, "rev-vdW-DF2": 0.93, "RPBE": 1.38, "ωB97M-V": 1.09}, {"member": "α-cristobalite SiO₂(101) with 4.9 single silanols per nm²; site 1; (*O)₂SiF₂; bond to *O (a back bond)", "note": "Its own record lists a doubt.", "r²SCAN+rVV10": 0.62, "CCSD(T) on a cluster": 0.89, "HSE06-D3(BJ)": 0.74, "rev-vdW-DF2": 0.65, "RPBE": 1.15, "ωB97M-V": 0.77}, {"member": "β-Si₃N₄(0001) with 6.0 NH₂ and 6.0 NH per nm²; site 1; (*N)₂SiF₂; bond to *N (a back bond)", "note": "Its own record lists a doubt.", "r²SCAN+rVV10": 0.39, "HSE06-D3(BJ)": 0.54, "rev-vdW-DF2": 0.46, "RPBE": 1.2, "ωB97M-V": 0.58}], "agreement": {"margin": 0.03, "all methods but CCSD(T) on a cluster and RPBE": {"on_each_member's_sign": {"agree": 8, "disagree": 0}, "on_each_pair's_order": {"agree": 24, "disagree": 1, "too_close_to_tell": 3}}, "all methods": {"on_each_member's_sign": {"agree": 8, "disagree": 0}, "on_each_pair's_order": {"agree": 22, "disagree": 3, "too_close_to_tell": 3}}, "HSE06-D3(BJ) against r²SCAN+rVV10": {"on_each_member's_sign": {"agree": 8, "disagree": 0}, "on_each_pair's_order": {"agree": 24, "disagree": 1, "too_close_to_tell": 3}, "mean_difference": 0.128, "mean_absolute_difference_as_percent_of_the_mean_size": 16.7, "mean_absolute_difference_in_changes_between_members_as_percent_of_their_mean_size": 20.8}, "rev-vdW-DF2 against r²SCAN+rVV10": {"on_each_member's_sign": {"agree": 8, "disagree": 0}, "on_each_pair's_order": {"agree": 26, "disagree": 0, "too_close_to_tell": 2}, "mean_difference": 0.0363, "mean_absolute_difference_as_percent_of_the_mean_size": 4.8, "mean_absolute_difference_in_changes_between_members_as_percent_of_their_mean_size": 9.7}, "ωB97M-V against r²SCAN+rVV10": {"on_each_member's_sign": {"agree": 8, "disagree": 0}, "on_each_pair's_order": {"agree": 25, "disagree": 0, "too_close_to_tell": 3}, "mean_difference": 0.179, "mean_absolute_difference_as_percent_of_the_mean_size": 23.4, "mean_absolute_difference_in_changes_between_members_as_percent_of_their_mean_size": 21.2}, "RPBE against r²SCAN+rVV10": {"on_each_member's_sign": {"agree": 8, "disagree": 0}, "on_each_pair's_order": {"agree": 23, "disagree": 2, "too_close_to_tell": 3}, "mean_difference": 0.56, "mean_absolute_difference_as_percent_of_the_mean_size": 73.4, "mean_absolute_difference_in_changes_between_members_as_percent_of_their_mean_size": 42.7}, "CCSD(T) on a cluster against r²SCAN+rVV10": {"on_each_member's_sign": {"agree": 6, "disagree": 0}, "on_each_pair's_order": {"agree": 13, "disagree": 0, "too_close_to_tell": 2}, "mean_difference": 0.29, "mean_absolute_difference_as_percent_of_the_mean_size": 36.3, "mean_absolute_difference_in_changes_between_members_as_percent_of_their_mean_size": 23.1}}}, {"quantity": "the adsorption energy, in eV", "methods_and_checks": [{"for": ["Si(100)-(2×1), with one H on each dimer atom; site 1; (*Si)₂SiF₂; bond to *Si (a back bond)", "Si(110), with one H on each top Si atom; site 1; (*Si)(*SiH)SiF₂; bond to *SiH (a chain bond)", "Si(111), with one H on each top Si atom; site 1; (*Si)₂SiF₂; bond to *Si (a back bond)", "amorphous SiO₂ with 4.1 OH per nm²; site 1; (*O)₂SiF₂; bond to *O (a back bond)", "amorphous SiO₂ with 4.1 OH per nm²; site 3; (*O)₂SiF₂; bond to *O (a back bond)", "α-cristobalite SiO₂(101) with 4.9 single silanols per nm²; site 1; (*O)₂SiF₂; bond to *O (a back bond)"], "about": "Plane-wave PAW DFT on slabs in the DFT code, with no zero-point terms. A learned potential proposed the structures, r²SCAN+rVV10 converged them, and any other method is a single point on those. Where 17 saddles from the same search were set against experiments, mostly for small molecules on silicon and metals, r²SCAN+rVV10's energy from the gas was off by 0.38 eV on average (70% of their mean size), and too low in 16. Against seven measured activation energies of eliminations from silanes, halodisilanes and germanes in the gas, r²SCAN+rVV10 with zero-point terms was off by 0.18 eV on average (8%), and missed our mark on the changes between like reactions (0.28 eV off, or about 100% of their mean size). On those molecules ωB97M-V (7%) and CCSD(T) (5%) met our marks. The highest step of one atom's removal didn't predict the measured activation energies of eight whole etches of Si and SiO₂, and missed our mark. Three of those, all by halogens or their atoms, had a stage for which no path to a stable product was found, and the other five were off by 0.8 eV on average (about 80%). RPBE has no dispersion term, so can put a state that dispersion binds, as it does a large adsorbed molecule, far too high. The methods' agreement is therefore also counted without it. A value “on a cluster” is a hybrid's on the slab, corrected to the named method on a cluster that is cut from it, and so isn't independent of that hybrid's."}, {"for": ["amorphous Si₃N₄ with 4.3 F and 4.3 NH per nm²; site 1; (*N)₂SiF₂; bond to *N (a back bond)", "β-Si₃N₄(0001) with 6.0 NH₂ and 6.0 NH per nm²; site 1; (*N)₂SiF₂; bond to *N (a back bond)"], "about": "Plane-wave PAW DFT on slabs in the DFT code, with no zero-point terms. A learned potential proposed the structures, r²SCAN+rVV10 converged them, and any other method is a single point on those. Where 17 saddles from the same search were set against experiments, mostly for small molecules on silicon and metals, r²SCAN+rVV10's energy from the gas was off by 0.38 eV on average (70% of their mean size), and too low in 16. Against seven measured activation energies of eliminations from silanes, halodisilanes and germanes in the gas, r²SCAN+rVV10 with zero-point terms was off by 0.18 eV on average (8%), and missed our mark on the changes between like reactions (0.28 eV off, or about 100% of their mean size). On those molecules ωB97M-V (7%) and CCSD(T) (5%) met our marks. The highest step of one atom's removal didn't predict the measured activation energies of eight whole etches of Si and SiO₂, and missed our mark. Three of those, all by halogens or their atoms, had a stage for which no path to a stable product was found, and the other five were off by 0.8 eV on average (about 80%). RPBE has no dispersion term, so can put a state that dispersion binds, as it does a large adsorbed molecule, far too high. The methods' agreement is therefore also counted without it."}], "members": [{"member": "Si(100)-(2×1), with one H on each dimer atom; site 1; (*Si)₂SiF₂; bond to *Si (a back bond)", "note": "Its own record lists a doubt.", "r²SCAN+rVV10": -0.26, "CCSD(T) on a cluster": -0.25, "HSE06-D3(BJ)": -0.2, "rev-vdW-DF2": -0.19, "RPBE": 0.17, "ωB97M-V": -0.27}, {"member": "Si(110), with one H on each top Si atom; site 1; (*Si)(*SiH)SiF₂; bond to *SiH (a chain bond)", "note": "Earlier steps pressed their atoms into a tight place, and the value includes the relief of any strain there.", "r²SCAN+rVV10": -0.25, "CCSD(T) on a cluster": -0.2, "HSE06-D3(BJ)": -0.2, "rev-vdW-DF2": -0.2, "RPBE": 0.02, "ωB97M-V": -0.23}, {"member": "Si(111), with one H on each top Si atom; site 1; (*Si)₂SiF₂; bond to *Si (a back bond)", "r²SCAN+rVV10": -0.23, "CCSD(T) on a cluster": -0.2, "HSE06-D3(BJ)": -0.2, "rev-vdW-DF2": -0.19, "RPBE": 0.03, "ωB97M-V": -0.22}, {"member": "amorphous SiO₂ with 4.1 OH per nm²; site 1; (*O)₂SiF₂; bond to *O (a back bond)", "note": "Its own record lists a doubt.", "CCSD(T) on a cluster": -0.67, "HSE06-D3(BJ)": -0.7, "rev-vdW-DF2": -0.67, "RPBE": -0.33, "ωB97M-V": -0.67}, {"member": "amorphous SiO₂ with 4.1 OH per nm²; site 3; (*O)₂SiF₂; bond to *O (a back bond)", "note": "Its own record lists a doubt.", "r²SCAN+rVV10": -0.8, "CCSD(T) on a cluster": -0.73, "HSE06-D3(BJ)": -0.76, "rev-vdW-DF2": -0.75, "RPBE": -0.4, "ωB97M-V": -0.73}, {"member": "amorphous Si₃N₄ with 4.3 F and 4.3 NH per nm²; site 1; (*N)₂SiF₂; bond to *N (a back bond)", "note": "Its own record lists a doubt.", "HSE06-D3(BJ)": -0.48, "rev-vdW-DF2": -0.47, "RPBE": -0.16, "ωB97M-V": -0.52}, {"member": "α-cristobalite SiO₂(101) with 4.9 single silanols per nm²; site 1; (*O)₂SiF₂; bond to *O (a back bond)", "note": "Its own record lists a doubt.", "CCSD(T) on a cluster": -0.65, "HSE06-D3(BJ)": -0.69, "rev-vdW-DF2": -0.66, "RPBE": -0.36, "ωB97M-V": -0.65}, {"member": "β-Si₃N₄(0001) with 6.0 NH₂ and 6.0 NH per nm²; site 1; (*N)₂SiF₂; bond to *N (a back bond)", "note": "Its own record lists a doubt.", "r²SCAN+rVV10": -0.62, "HSE06-D3(BJ)": -0.55, "rev-vdW-DF2": -0.54, "RPBE": -0.15, "ωB97M-V": -0.56}]}, {"quantity": "the reaction energy, in eV", "methods_and_checks": [{"for": ["Si(100)-(2×1), with one H on each dimer atom; site 1; (*Si)₂SiF₂; bond to *Si (a back bond)", "Si(110), with one H on each top Si atom; site 1; (*Si)(*SiH)SiF₂; bond to *SiH (a chain bond)", "Si(111), with one H on each top Si atom; site 1; (*Si)₂SiF₂; bond to *Si (a back bond)", "amorphous SiO₂ with 4.1 OH per nm²; site 1; (*O)₂SiF₂; bond to *O (a back bond)", "amorphous SiO₂ with 4.1 OH per nm²; site 3; (*O)₂SiF₂; bond to *O (a back bond)", "α-cristobalite SiO₂(101) with 4.9 single silanols per nm²; site 1; (*O)₂SiF₂; bond to *O (a back bond)"], "about": "Plane-wave PAW DFT on slabs in the DFT code, with no zero-point terms. A learned potential proposed the structures, r²SCAN+rVV10 converged them, and any other method is a single point on those. Where 17 saddles from the same search were set against experiments, mostly for small molecules on silicon and metals, r²SCAN+rVV10's energy from the gas was off by 0.38 eV on average (70% of their mean size), and too low in 16. Against seven measured activation energies of eliminations from silanes, halodisilanes and germanes in the gas, r²SCAN+rVV10 with zero-point terms was off by 0.18 eV on average (8%), and missed our mark on the changes between like reactions (0.28 eV off, or about 100% of their mean size). On those molecules ωB97M-V (7%) and CCSD(T) (5%) met our marks. The highest step of one atom's removal didn't predict the measured activation energies of eight whole etches of Si and SiO₂, and missed our mark. Three of those, all by halogens or their atoms, had a stage for which no path to a stable product was found, and the other five were off by 0.8 eV on average (about 80%). RPBE has no dispersion term, so can put a state that dispersion binds, as it does a large adsorbed molecule, far too high. The methods' agreement is therefore also counted without it. A value “on a cluster” is a hybrid's on the slab, corrected to the named method on a cluster that is cut from it, and so isn't independent of that hybrid's."}, {"for": ["amorphous Si₃N₄ with 4.3 F and 4.3 NH per nm²; site 1; (*N)₂SiF₂; bond to *N (a back bond)", "β-Si₃N₄(0001) with 6.0 NH₂ and 6.0 NH per nm²; site 1; (*N)₂SiF₂; bond to *N (a back bond)"], "about": "Plane-wave PAW DFT on slabs in the DFT code, with no zero-point terms. A learned potential proposed the structures, r²SCAN+rVV10 converged them, and any other method is a single point on those. Where 17 saddles from the same search were set against experiments, mostly for small molecules on silicon and metals, r²SCAN+rVV10's energy from the gas was off by 0.38 eV on average (70% of their mean size), and too low in 16. Against seven measured activation energies of eliminations from silanes, halodisilanes and germanes in the gas, r²SCAN+rVV10 with zero-point terms was off by 0.18 eV on average (8%), and missed our mark on the changes between like reactions (0.28 eV off, or about 100% of their mean size). On those molecules ωB97M-V (7%) and CCSD(T) (5%) met our marks. The highest step of one atom's removal didn't predict the measured activation energies of eight whole etches of Si and SiO₂, and missed our mark. Three of those, all by halogens or their atoms, had a stage for which no path to a stable product was found, and the other five were off by 0.8 eV on average (about 80%). RPBE has no dispersion term, so can put a state that dispersion binds, as it does a large adsorbed molecule, far too high. The methods' agreement is therefore also counted without it."}], "members": [{"member": "Si(100)-(2×1), with one H on each dimer atom; site 1; (*Si)₂SiF₂; bond to *Si (a back bond)", "note": "Its own record lists a doubt.", "r²SCAN+rVV10": -0.87, "CCSD(T) on a cluster": -0.88, "rev-vdW-DF2": -0.73, "RPBE": -0.26, "ωB97M-V": -0.94}, {"member": "Si(110), with one H on each top Si atom; site 1; (*Si)(*SiH)SiF₂; bond to *SiH (a chain bond)", "note": "Earlier steps pressed their atoms into a tight place, and the value includes the relief of any strain there. It's to the lowest product found. The path's own is -0.21 eV in r²SCAN+rVV10.", "r²SCAN+rVV10": -0.5, "CCSD(T) on a cluster": -0.64, "HSE06-D3(BJ)": -0.33, "rev-vdW-DF2": -0.33, "RPBE": 0.33, "ωB97M-V": -0.68}, {"member": "Si(111), with one H on each top Si atom; site 1; (*Si)₂SiF₂; bond to *Si (a back bond)", "r²SCAN+rVV10": -0.79, "CCSD(T) on a cluster": -0.82, "HSE06-D3(BJ)": -0.63, "rev-vdW-DF2": -0.64, "RPBE": -0.21, "ωB97M-V": -0.87}, {"member": "amorphous SiO₂ with 4.1 OH per nm²; site 1; (*O)₂SiF₂; bond to *O (a back bond)", "note": "Its own record lists a doubt. It's to the lowest product found, which is at another bond or site than the path. The path's own is -0.20 eV in r²SCAN+rVV10.", "r²SCAN+rVV10": -0.51, "CCSD(T) on a cluster": -0.4, "HSE06-D3(BJ)": -0.46, "rev-vdW-DF2": -0.46, "RPBE": -0.13, "ωB97M-V": -0.44}, {"member": "amorphous SiO₂ with 4.1 OH per nm²; site 3; (*O)₂SiF₂; bond to *O (a back bond)", "note": "Its own record lists a doubt. It's to the lowest product found, which is at another bond or site than the path. The path's own is -0.41 eV in r²SCAN+rVV10.", "r²SCAN+rVV10": -0.57, "CCSD(T) on a cluster": -0.48, "HSE06-D3(BJ)": -0.58, "rev-vdW-DF2": -0.58, "RPBE": -0.48, "ωB97M-V": -0.51}, {"member": "amorphous Si₃N₄ with 4.3 F and 4.3 NH per nm²; site 1; (*N)₂SiF₂; bond to *N (a back bond)", "note": "Its own record lists a doubt. It's to the lowest product found, which is at another bond or site than the path. The path's own is -0.76 eV in r²SCAN+rVV10.", "r²SCAN+rVV10": -1.27, "HSE06-D3(BJ)": -1.22, "rev-vdW-DF2": -1.16, "RPBE": -0.99, "ωB97M-V": -1.21}, {"member": "α-cristobalite SiO₂(101) with 4.9 single silanols per nm²; site 1; (*O)₂SiF₂; bond to *O (a back bond)", "note": "Its own record lists a doubt. It's to the lowest product found, which is at another bond or site than the path. The path's own is -0.24 eV in r²SCAN+rVV10.", "r²SCAN+rVV10": -0.31, "CCSD(T) on a cluster": -0.22, "HSE06-D3(BJ)": -0.24, "rev-vdW-DF2": -0.26, "RPBE": -0.04, "ωB97M-V": -0.25}, {"member": "β-Si₃N₄(0001) with 6.0 NH₂ and 6.0 NH per nm²; site 1; (*N)₂SiF₂; bond to *N (a back bond)", "note": "Its own record lists a doubt. It's to the lowest product found. The path's own is -0.68 eV in r²SCAN+rVV10. The lowest product also has Si85–N99 parted, which its energy includes.", "r²SCAN+rVV10": -1.3, "HSE06-D3(BJ)": -1.12, "rev-vdW-DF2": -1.16, "RPBE": -0.98, "ωB97M-V": -1.25}]}]}